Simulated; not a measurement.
{"formula": "Mn2Ir", "space_group": "Pnma", "property": "magnetic moments under pressure", "method": {"name": "r²SCAN, from cells of slightly less and more volume with the shape and atoms relaxed, at 0 K", "program": "dft", "known_error": "In our tests of r²SCAN on three strongly magnetic metals, the net moment's fall with pressure was within 12% of the measured one in two of them, but three times too small in YFe₂, and in 29 crystals whose d ln m/d ln V was 1 or more, another meta-GGA found no magnetic order in half, and typically differed by a factor of two in the rest."}, "notes": ["r²SCAN can give V, Cr or Mn moments that are too large, or that the real metal lacks, and may then make it far too soft. In one test, on ten metals in which a third or more of the atoms were of those elements and had at least 1 μB, three bulk moduli were 24 to 43% below the measured ones, and the rest within 18%.", "The values leave out spin–orbit coupling.", "The remaining notes are on the crystal's structure and ground state.", "r²SCAN can give a metal moments that are too large, or that the real one lacks, and can choose the wrong order.", "r²SCAN's large moments on Mn made several metals' volumes over 5% too large in our tests."], "caution": "The crystal's structure or ground state is in some doubt; see the notes after the results.", "structure": {"cell": {"a": 5.397, "b": 3.81, "c": 8.087}, "sites": [["Mn", "4c", 0.1163, 0.25, 0.2404], ["Mn", "4c", 0.1332, 0.25, 0.5831], ["Ir", "4c", 0.1322, 0.25, 0.9134]], "relaxed_in": "r²SCAN", "starting_structure": "a calculated one from the Alexandria database"}, "values": {"log_moment_slope_with_log_volume": 0.8, "hydrostatic_bulk_modulus_GPa": 156}, "ground_state": {"method": "r²SCAN", "program": "dft", "energy_above_hull_meV_per_atom": 14, "magnetic_order": "antiferromagnetic"}, "notes_on_the_results": {"notes": ["With 2% less and more volume (steps of 0.02 in ln V), and the shape and atoms relaxed, in the same magnetic order, the pressure changes by +3.27 and −2.98 GPa, which is a bulk modulus of 156 GPa. Each 1% of volume changes a by 0.30%, b by 0.39% and c by 0.31%.", "The integral of the spin density's size, which is 2.64 μB per atom, changes by −1.63% when squeezed and by +1.56% when stretched, so d ln m/d ln V is 0.80.", "The remaining notes are on the crystal's structure and ground state.", "The crystal lies 14 meV per atom above another structure of this formula, one from our own calculations in space group Cmmm."]}, "run_times": {"this_property": ["r²SCAN relaxation in a fixed cell, 8 runs (12 atoms, 528 k-points, spin-polarised): from 31 s (1 step) to 79 s (4 steps) on 16 vCPUs (AMD EPYC), summing to 7.5 min."]}}